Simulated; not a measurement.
{"material": "amorphous Fe₆₈B₂₆Ta₆", "nominal_atomic_percent": {"B": 26.0, "Fe": 68.0, "Ta": 6.0}, "how_its_cells_were_made": "The learned potential PET-OMat-S 1.0 cooled 4 melts of about 100 atoms (starting temperature 2500 to 2700 K) at 69 to 74 K/ps, with its pressure corrected to DFT's, to 45% of their starting temperature, and then to 300 K in a few ps. VASP, in r²SCAN at one k-point, with collinear spin from a ferromagnetic start, then relaxed each glass's atoms and volume at 0 K. So fast a quench leaves more disorder than a real glass has, and the composition may really crystallise or unmix.", "cell": "Number 3 of 4. One cell's values scatter about the glass's.", "atoms_in_the_cell": {"B": 26, "Fe": 68, "Ta": 6}, "structure": {"method": "A learned potential's quench, relaxed in r²SCAN by VASP.", "cubic_cell_side_angstrom": 10.145, "positions_angstrom": {"B": [[6.41, 6.34, 3.59], [9.99, 2.05, 8.93], [0.47, 0.91, 3.76], [3.27, 2.62, 9.26], [1.9, 5.13, 2.21], [2.99, 9.3, 9.15], [5.5, 0.77, 1.39], [4.3, 4.44, 5.45], [6.13, 6.03, 8.21], [2.72, 1.63, 6.23], [1.38, 6.14, 8.13], [5.45, 7.08, 0.8], [8.68, 0.6, 1.61], [9.21, 6.0, 0.63], [9.32, 8.98, 8.46], [7.91, 4.5, 5.73], [7.87, 8.61, 5.7], [2.8, 5.42, 5.22], [9.42, 3.77, 5.02], [7.11, 3.26, 2.77], [5.4, 10.07, 7.26], [7.96, 1.48, 6.68], [7.76, 8.61, 9.26], [3.83, 8.48, 4.61], [0.9, 8.51, 2.66], [5.75, 6.69, 6.71]], "Fe": [[5.68, 8.49, 5.81], [9.69, 0.71, 7.45], [4.63, 6.5, 5.0], [8.42, 4.87, 3.57], [0.64, 2.12, 5.37], [10.13, 4.4, 1.66], [9.46, 6.85, 8.77], [1.65, 4.54, 6.77], [7.85, 2.45, 8.85], [3.54, 8.46, 7.02], [7.17, 1.95, 1.05], [5.03, 2.62, 2.42], [8.67, 0.4, 9.7], [1.71, 10.06, 6.83], [9.01, 0.28, 5.16], [5.32, 2.92, 9.64], [2.67, 1.13, 3.95], [5.04, 5.36, 9.7], [7.06, 8.53, 3.82], [3.4, 6.44, 1.39], [1.21, 8.23, 8.43], [1.08, 0.32, 9.42], [1.23, 9.27, 4.59], [7.11, 0.99, 3.16], [7.81, 4.27, 0.77], [0.34, 6.59, 2.35], [5.79, 5.14, 1.87], [5.99, 0.54, 9.38], [2.89, 9.1, 2.8], [7.62, 7.4, 7.46], [4.38, 8.93, 0.85], [0.92, 4.83, 4.17], [1.6, 2.39, 7.8], [4.11, 0.27, 5.7], [1.49, 2.63, 0.11], [7.3, 6.58, 9.98], [7.48, 9.8, 7.48], [9.64, 7.49, 4.35], [3.74, 0.83, 8.2], [6.07, 4.42, 4.23], [3.18, 7.15, 9.22], [7.55, 2.63, 4.98], [7.77, 4.81, 8.14], [2.65, 3.28, 5.03], [4.94, 0.01, 3.33], [9.2, 2.38, 3.14], [6.58, 0.44, 5.4], [3.43, 3.87, 1.04], [9.15, 9.43, 3.02], [2.7, 4.61, 9.03], [4.93, 2.41, 4.9], [9.19, 3.1, 6.97], [3.86, 5.82, 7.24], [2.38, 6.92, 3.69], [9.51, 2.31, 0.75], [7.94, 6.81, 2.24], [0.79, 0.48, 1.82], [2.02, 8.56, 0.74], [6.01, 2.0, 7.25], [3.65, 4.67, 3.34], [4.99, 7.59, 2.87], [1.63, 2.85, 2.6], [1.83, 7.12, 6.07], [7.39, 6.51, 5.3], [3.9, 3.22, 7.3], [1.21, 6.24, 0.16], [5.98, 4.49, 6.66], [9.72, 8.45, 6.55]], "Ta": [[5.44, 8.2, 8.74], [10.11, 4.38, 9.1], [9.7, 5.76, 6.4], [9.62, 8.4, 0.65], [3.29, 1.01, 0.87], [6.89, 9.09, 1.24]]}}, "density": {"method": "The volume that VASP's r²SCAN gave after the learned potential's quench.", "known_error": "Against 31 measured amorphous metals it was 3% high on average, and its root-mean-square error in a change was 9%.", "g_per_cm3": 8.21}}